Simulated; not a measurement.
{"formula": "Sr5TeSe4", "space_group": "I4/m", "property": "surface energy and band edges", "of": {"face": "(0 0 1)", "termination": "Sr5TeSe4, with Sr5TeSe4 at 3.17 Å beneath it as cut"}, "method": {"name": "r²SCAN+rVV10 on a slab, with HSE06 for the band edges that are marked so", "program": "dft", "known_error": "In our tests on ten faces, ionisation energies were on average 0.4 eV off in HSE06 and 0.8 in r²SCAN, and up to 1.1 and 1.7 too low (MgO), and seven faces' affinities 0.3 and 0.4 eV off on average, and up to 0.9 and 1.2; the surface energy is untested."}, "notes": ["The cut breaks 8.0 Sr–Se (3.17 Å) and 2.0 Sr–Te (3.17 Å) bonds per nm², for the two new faces together.", "The slab is bare and stoichiometric. A learned potential (PET-OMat) chose its cut and starting positions, from which r²SCAN+rVV10 relaxed it, with its middle held. A reconstruction may have been missed.", "The remaining notes are on the crystal's structure and ground state.", "The gap in r²SCAN+rVV10 is typically 20 to 30% too narrow, by our tests.", "With spin–orbit coupling a gap in r²SCAN+rVV10 is usually too narrow, so it needn't be nearer the real one than the gap without."], "values": {"surface_energy_J_per_m2": 0.48, "ionisation_energy_eV": 4.77, "electron_affinity_eV": 2.32, "ionisation_energy_hse06_eV": 5.01, "electron_affinity_hse06_eV": 2.12, "gap_at_face_eV": 2.45, "tensile_surface_stress_averaged_over_directions_N_per_m": 0.7, "outer_atoms_move_out_from_slab_middle_A": {"Sr": {"least": -0.11, "greatest": 0.03}, "Te": 0.25, "Se": -0.03}}, "structure": {"cell": {"a": 10.001, "c": 6.344}, "sites": [["Sr", "2a", 0, 0, 0], ["Sr", "8h", 0.1907, 0.3953, 0], ["Te", "2b", 0, 0, 0.5], ["Se", "8h", 0.1025, 0.6991, 0]], "relaxed_in": "r²SCAN+rVV10", "starting_structure": "a calculated one from the Alexandria database", "slab": {"atoms": 60, "thickness_A": 19.0, "surface_cell": {"a": 10.0, "b": 10.0, "gamma": 90.0}}}, "ground_state": {"method": "r²SCAN+rVV10", "program": "dft", "energy_above_hull_meV_per_atom": 18, "magnetic_order": "none"}, "notes_on_the_results": {"notes": ["The values leave out spin–orbit coupling, which takes the crystal's gap from 2.45 to 2.27 eV, and can move both band edges."]}, "run_times": {"this_property": ["The learned potential PET-OMat, first guess at the structure, which DFT may not use (10 atoms): 6 s on 4 vCPUs (AMD EPYC).", "The learned potential PET-OMat, screening and relaxations of candidate slabs, 3 runs (at most 128 atoms): from 27 s (1 face) to 2.5 min (14 faces) on 16 vCPUs, summing to 3.6 min.", "r²SCAN+rVV10 relaxation in a fixed cell, 8 runs (cell with vacuum): from 13 s (40 atoms, 4 k-points, 4 steps) to 65 s (60 atoms, 6 k-points, 4 steps) on 16 vCPUs, summing to 4.4 min.", "r²SCAN+rVV10 single point, 11 runs: from 8 s (20 atoms, 32 k-points) to 69 s (60 atoms, 8 k-points, cell with vacuum) on 16 vCPUs (Intel Xeon), summing to 5.7 min.", "r²SCAN+rVV10 single point, 6 runs: from 10 s (10 atoms, 32 k-points) to 61 s (40 atoms, 2 k-points, cell with vacuum) on 4 vCPUs (Intel Xeon), summing to 3.1 min.", "r²SCAN+rVV10 single point with band energies, 4 runs (cell with vacuum): from 67 s (60 atoms, 8 k-points, bands at 15 k-points) to 3.3 min (60 atoms, 8 k-points, bands at 14 k-points) on 16 vCPUs, summing to 7.2 min.", "r²SCAN+rVV10 single point with band energies, 2 runs (10 atoms, bands at 1 k-point): 11 s (24 k-points) and 12 s (45 k-points) on 4 vCPUs (Intel Xeon).", "HSE06 single point with band energies (10 atoms, 45 k-points, bands at 3 k-points): 26 s on 16 vCPUs (AMD EPYC).", "HSE06 single point, 4 runs (cell with vacuum): from 21 s (20 atoms, 4 k-points) to 82 s (40 atoms, 4 k-points) on 16 vCPUs, summing to 3.6 min.", "Together these used 6.9 vCPU-hours.", "These runs were for 4 cuts of its faces together."]}}